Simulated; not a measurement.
{"formula": "CuI", "space_group": "P6_3mc", "property": "infrared spectrum", "method": {"name": "r²SCAN+rVV10, from the harmonic vibrations at Γ and the Born charges, with the response to a field in r²SCAN", "program": "dft", "known_error": "In our tests of r²SCAN on 200 measured infrared and Raman lines of 41 crystals, half of the frequencies were within 1.6% and nine in ten within 7%, soft ones worst, but no intensity was compared with a measurement."}, "notes": ["By symmetry, the optical modes are 2E2, seen in Raman spectra alone; A1 + E1, seen in both Raman and infrared spectra; and 2B1, seen in neither.", "Only a few kinds of bond are examined in naming a mode's motion, so it may also stretch others.", "The lines are at their harmonic, transverse frequencies. Stability away from Γ wasn't calculated. Intensities are areas, averaged over directions and for a mole of the formula as it's written. A relative one has the largest as 100, and is null where symmetry forbids the line. Brackets give the direction of the field that is absorbed. Only the main shares of the kinetic energy are given.", "The values leave out spin–orbit coupling.", "The remaining notes are on the crystal's structure and ground state.", "r²SCAN binds monovalent Cu in halides too weakly against divalent Cu and the metal, by 0.3 to 0.5 eV for each Cu atom in our tests against measurement. So it makes the real CuCl, CuBr and CuI unstable, and halides with less Cu too stable.", "r²SCAN+rVV10 puts Cu's and Ag's filled d levels too high, so such a compound's gap is typically 1 to 2 eV too narrow, and can close.", "With spin–orbit coupling a gap in r²SCAN+rVV10 is usually too narrow, so it needn't be nearer the real one than the gap without."], "caution": "The crystal's structure or ground state is in some doubt; see the notes after the results.", "values": {"infrared_active_lines": 2, "strongest_line_cm-1": 139, "its_intensity_km_per_mol": 41.1, "total_intensity_km_per_mol": 64.0, "highest_polar_longitudinal_frequency_cm-1": 156, "lines": [{"frequency_cm-1": 35, "symmetry": "E2", "relative_intensity": null, "raman_active": true, "kinetic_energy": "I 59%, Cu 41%"}, {"frequency_cm-1": 112, "symmetry": "B1", "relative_intensity": null, "raman_active": false, "kinetic_energy": "Cu 63%, I 37%"}, {"frequency_cm-1": 139, "symmetry": "E1 (⊥ c)", "relative_intensity": 100, "raman_active": true, "kinetic_energy": "Cu 67%, I 33%", "motion": "stretches Cu–I"}, {"frequency_cm-1": 141, "symmetry": "E2", "relative_intensity": null, "raman_active": true, "kinetic_energy": "Cu 59%, I 41%", "motion": "stretches Cu–I"}, {"frequency_cm-1": 143, "symmetry": "A1 (∥ c)", "relative_intensity": 56, "raman_active": true, "kinetic_energy": "Cu 67%, I 33%", "motion": "stretches Cu–I"}, {"frequency_cm-1": 153, "symmetry": "B1", "relative_intensity": null, "raman_active": false, "kinetic_energy": "I 63%, Cu 37%"}]}, "measured": ["Measured on CuI (zinc blende, F-43m): zone-centre LO phonon 147 cm⁻¹ (190 K, Raman).", "Measured on CuI (phase not stated): zone-centre LO phonon 151 cm⁻¹ (40 K).", "Measured on CuI (F-43m): zone-centre LO phonon 18.6 meV."], "structure": {"cell": {"a": 4.212, "c": 6.958}, "sites": [["Cu", "2b", "1/3", "2/3", 0], ["I", "2b", "1/3", "2/3", 0.3711]], "relaxed_in": "r²SCAN+rVV10", "starting_structure": "a calculated one from the Materials Project"}, "ground_state": {"method": "r²SCAN+rVV10", "program": "dft", "energy_above_hull_meV_per_atom": 28, "magnetic_order": "none"}, "notes_on_the_results": {"notes": ["The Born charges, as means over directions and each element's atoms, are 0.96 for Cu and −0.96 for I.", "The remaining notes are on the crystal's structure and ground state.", "Another structure of this formula, one from the Materials Project in space group P3m1, lies 14 meV per atom below the crystal."]}, "run_times": {"this_property": ["r²SCAN+rVV10 finite-difference Γ-point phonons with their ground state (4 atoms, 196 k-points): 32 s on 4 vCPUs (AMD EPYC).", "r²SCAN DFPT permittivity and Born charges with their ground state (4 atoms, 196 k-points, further k-points of its own for the field's response): 34 s on 4 vCPUs (AMD EPYC).", "Together these used 4.4 vCPU-minutes."]}}